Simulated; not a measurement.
{"formula": "BiAsSe3", "space_group": "P2_1/m", "property": "relaxed structure and formation energy", "method": {"name": "r²SCAN+rVV10", "program": "dft", "known_error": "On compounds with a large volume per atom in our tests, it missed measured formation enthalpies by 0.06 eV per atom and volumes by 1.7% on average. Its competing phases and elements may have used any of our builds. Put on one zero, their energies agreed within 0.13 meV per atom in nine of ten, but about one magnetic run in fifty ended in another state."}, "notes": ["The values with spin–orbit coupling rest on a further run, with no atom moved. All the others leave it out. In our tests on four compounds of Pb, formation energies lay 0.12 eV per atom below measured enthalpies on average without the coupling, and 0.03 below with it.", "The hull is built from a list of measured and predicted phases of these elements, in the same method. Most of those were relaxed by a learned potential and then loosely by DFT, which in a few left the potential's cell as it was.", "Without spin–orbit coupling, which lowers free atoms of Tl, Pb, Bi and Po, the cohesive energy is too high.", "A label such as Se1 counts that element's sites, in the structure's order.", "The formation energy is relative to rhombohedral Bi, grey As and trigonal Se.", "Our list of phases has no other structure of this formula, so none was compared.", "Without spin–orbit coupling, the gap in r²SCAN+rVV10 of a compound of Pb, Bi or Po can be far wider than the real one, as it is in PbTe and Bi₂Te₃.", "With spin–orbit coupling a gap in r²SCAN+rVV10 is usually too narrow, so it needn't be nearer the real one than the gap without."], "caution": "Some of these results are doubtful; see the notes after them.", "structure": {"cell": {"a": 7.271, "b": 4.131, "c": 10.79, "beta": 108.06}, "sites": [["Bi", "2e", 0.2299, 0.25, 0.4986], ["As", "2e", 0.6315, 0.25, 0.14], ["Se", "2e", 0.0034, 0.25, 0.666], ["Se", "2e", 0.3005, 0.25, 0.0021], ["Se", "2e", 0.5091, 0.25, 0.3353]], "relaxed_in": "r²SCAN+rVV10", "before_relaxation": {"source": "a calculated one from the Alexandria database", "space_group": "P2_1/m", "cell": {"a": 7.577, "b": 4.237, "c": 10.749, "beta": 107.87}, "sites": [["Bi", "2e", 0.2225, 0.25, 0.4938], ["As", "2e", 0.6304, 0.25, 0.1401], ["Se", "2e", 0.0094, 0.25, 0.6668], ["Se", "2e", 0.3089, 0.25, 0.0006], ["Se", "2e", 0.5242, 0.25, 0.3441]]}}, "values": {"formation_energy_eV_per_atom": -0.155, "energy_above_hull_meV_per_atom": 133, "cohesive_energy_eV_per_atom": 2.9, "band_gap_eV": 0.58, "gap_is_direct": false, "least_direct_gap_eV": 0.91, "density_g_per_cm3": 5.61, "volume_Å3_per_atom": 30.81, "magnetic_order": "none", "formation_energy_with_spin_orbit_eV_per_atom": -0.1, "band_gap_with_spin_orbit_eV": 0.43, "least_direct_gap_with_spin_orbit_eV": 0.8, "dimensions_of_bonding": 3, "is_polar": false, "nearest_neighbours_Å": {"As–Se": 2.41, "Bi–Se": 2.8}, "neighbours": {"Bi": "6 Se at 2.80 to 3.07 Å [BiSe₆ octahedron, angles 86 to 93°]", "As": "4 Se (1 at 2.41, 1 at 2.53 and 2 at 2.71 Å)", "Se1": "3 Bi (1 at 2.80 and 2 at 2.90 Å)", "Se2": "3 As (1 at 2.41 and 2 at 2.71 Å)", "Se3": "1 As at 2.53 Å and 3 Bi (2 at 2.99 and 1 at 3.07 Å)"}, "shortest_distances_of_other_pairs_Å": {"Bi–Bi": 3.94}, "lowest_mixture_of_other_formulas": [{"formula": "As2Se3", "space_group": "P2_1/c", "share_of_atoms": 0.5, "formation_energy_eV_per_atom": -0.137, "structure_is_from": "the Materials Project"}, {"formula": "Bi2Se3", "space_group": "R-3m", "share_of_atoms": 0.5, "formation_energy_eV_per_atom": -0.439, "structure_is_from": "the Materials Project"}], "energy_above_that_mixture_meV_per_atom": 133}, "notes_on_the_results": {"notes": ["DFT reaches this structure both by itself and after a learned potential has taken the relaxation's first steps. No distortion of lower symmetry was looked for, except any that an order of spins or orbitals brings, so the crystal may be unstable against one.", "With a gap as narrow as this crystal's, r²SCAN+rVV10 can put the wrong valley lowest, as it does in Ge.", "In a separate calculation of its elastic constants at 0 K, a strain lowered the structure's energy, so it came out mechanically unstable. These values are for it undistorted.", "Through its 6 Se, Bi shares edges with 6 Bi, and corners with 3 As. Through its 4 Se, As shares edges with 2 As, and corners with 3 Bi and 2 As (As–Se–As 99°).", "No moments survive from a start with parallel spins.", "The band gap is indirect, from a point near k = (0.48, 0.19, 0.01) to the zone-boundary point k = (0.5, 0, −0.5). The least direct gap lies at a point near k = (0.33, 0.17, −0.06). Here k is in the reciprocal axes of the conventional cell.", "Spin–orbit coupling changes the gap by at most a third, and on average narrows the direct gaps by under a third of the least one, so the bands are taken not to be inverted by it."]}, "run_times": {"relaxation_and_ground_state": ["The learned potential PET-MAD, first guess at the structure, which DFT may not use (10 atoms): 16 s on 4 vCPUs (AMD EPYC).", "r²SCAN+rVV10 single point, 4 runs (10 atoms): from 8 s (36 k-points) to 23 s (120 k-points) on 4 vCPUs (AMD EPYC), summing to 67 s.", "r²SCAN+rVV10 relaxation, 3 runs (10 atoms): from 8 s (36 k-points, 2 steps) to 19 s (60 k-points, 12 steps) on 16 vCPUs (AMD EPYC), summing to 44 s.", "r²SCAN+rVV10 relaxation (10 atoms, 18 k-points, 8 steps): 24 s on 4 vCPUs (AMD EPYC).", "r²SCAN+rVV10 single point with band energies, 2 runs (10 atoms, 80 k-points): 11 s (bands at 54 k-points) and 16 s (bands at 149 k-points) on 16 vCPUs (AMD EPYC).", "r²SCAN+rVV10 single point with band energies (10 atoms, 80 k-points, bands at 15 k-points): 18 s on 4 vCPUs (AMD EPYC).", "r²SCAN+rVV10+SOC single point with band energies, 2 runs (10 atoms, 36 k-points): 14 s (bands at 15 k-points) and 16 s (with a search for the band edges over many further k-points) on 16 vCPUs (AMD EPYC).", "Together these used 35 vCPU-minutes."]}}